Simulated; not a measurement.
{"formula": "Ba3LaSb2O9", "space_group": "P-3m1", "property": "Mössbauer parameters", "of": {"nucleus": "121Sb"}, "method": {"name": "r²SCAN", "program": "dft", "known_error": "In our tests its isomer shifts missed 16 measured ones by 0.5 mm/s on average, and its quadrupole couplings missed 83 measured ones of various elements, three of them Sb's, by 10% in the median."}, "notes": ["The parameters are for atoms at rest. Velocities are for the γ ray of 37.13 keV. The coupling is eQVzz, for the ground level's tabulated quadrupole moment Q of −543 mb (Stone, IAEA, INDC(NDS)-0833, 2021).", "The isomer shift is against InSb, from the density at the nucleus by a straight line that is fitted to the measured shifts of 16 sites. In our tests that line put InSb itself at +0.47 mm/s, and not at zero. How well it ranks similar crystals hasn't been tested.", "Spin–orbit coupling is left out, which can move the gradients at and beside Sb. In our tests it moved some heavy elements' by next to nothing, and Bi's in Bi₂Se₃ by over half."], "caution": "The crystal's structure or ground state is in some doubt; see the notes after the results.", "structure": {"cell": {"a": 6.084, "c": 7.476}, "sites": [["Ba", "1a", 0, 0, 0], ["Ba", "2d", "1/3", "2/3", 0.317], ["La", "1b", 0, 0, 0.5], ["Sb", "2d", "1/3", "2/3", 0.838], ["O", "3e", 0.5, 0, 0], ["O", "6i", 0.1784, 0.8216, 0.6862]], "relaxed_in": "r²SCAN", "starting_structure": "a calculated one from the Alexandria database"}, "values": {"sites": {"Sb": {"isomer_shift_mm_per_s": 3.02, "quadrupole_coupling_mm_per_s": 2.78, "Vzz_1e21_V_per_m2": -6.35, "asymmetry": 0, "Vzz_axis": "along c"}}}, "ground_state": {"method": "r²SCAN", "program": "dft", "energy_above_hull_meV_per_atom": 70, "magnetic_order": "none"}, "notes_on_the_results": {"notes": ["By Löwdin's projections, Sb's valence shell holds 1.16 s and 1.81 p electrons, of which the p orbital along the axis of Vzz holds 0.63 electrons, and the two across it 0.59 each on average. These counts move charge from anions to cations, so they compare only between sites with like neighbours, and to about 0.03 electron. In our tests an imbalance of under 0.2 electron followed the gradient poorly. In a few test crystals an s electron was worth about −19 mm/s of shift, and a p electron +1.", "The remaining notes are on the crystal's structure and ground state.", "The ground state's Fermi level lies about 1.6 eV above a gap of about 1.6 eV, with 1 electron between them for every 15 atoms.", "By the formula's charges, its Sb has a partly filled s shell, so in the real crystal those ions may split into two valences and open a gap. In our tests BaBiO₃, SrBiO₃ and BiO₂ were metals with one Bi site, but had gaps in lower forms with two."]}, "run_times": {"this_property": ["r²SCAN single point with electric field gradients, 2 runs (15 atoms): 8 s (448 k-points) and 11 s (972 k-points) on 16 vCPUs (AMD EPYC).", "r²SCAN single point (15 atoms, 448 k-points): 10 s on 16 vCPUs (AMD EPYC).", "Together these used 7.7 vCPU-minutes."]}}